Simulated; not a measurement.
{"formula": "Na3Ca2WO6", "space_group": "C2/m", "property": "altermagnetism and spin splitting", "method": {"name": "r²SCAN+U (U = 3 eV on W)", "program": "dft", "known_error": "Its classing of a given order agreed with a second analysis for all 137 antiferromagnets in our tests, so it is as sure as the calculated order and structure."}, "notes": ["The values leave out spin–orbit coupling.", "The remaining notes are on the crystal's structure and ground state.", "The gap in r²SCAN+U may be too narrow, but a U on Mo or W can also open a gap in a crystal that is really a metal.", "The magnetic orders were compared without spin–orbit coupling, which is strong on W, and can change which is lowest.", "r²SCAN+U can choose the wrong magnetic order, or give one to a crystal that really has none.", "A U can give moments to a compound with one d electron that really has none, as it does the metal SrVO₃, and VO₂, whose ions really pair."], "caution": "The crystal's structure or ground state is in some doubt; see the notes after the results.", "values": {"is_altermagnet": false, "largest_spin_moment_within_a_sphere_μB": 0.44}, "structure": {"cell": {"a": 5.706, "b": 9.881, "c": 5.731, "beta": 109.54}, "sites": [["Na", "2a", 0, 0, 0], ["Na", "4g", 0, 0.3327, 0], ["Ca", "4h", 0, 0.17, 0.5], ["W", "2d", 0, 0.5, 0.5], ["O", "4i", 0.2864, 0, 0.6999], ["O", "8j", 0.2221, 0.3519, 0.7169]], "relaxed_in": "r²SCAN+U (U = 3 eV on W)", "starting_structure": "a calculated one, made by putting other elements into a structure from the Materials Project or the Crystallography Open Database and relaxing it with the learned potential PET-OMat"}, "ground_state": {"method": "r²SCAN+U", "program": "dft", "energy_above_hull_meV_per_atom": 30, "magnetic_order": "antiferromagnetic"}, "notes_on_the_results": {"notes": ["In the calculated order, spins are parallel out to 5.71 Å, and opposed in all of the W–W pairs at 5.73 Å and in all at 6.60 Å. The real crystal's pattern can be another.", "It isn't an altermagnet, since a translation takes one spin's atoms to the other's, which makes the two spins' bands the same at every k-point. None of the orders that were searched is one.", "The remaining notes are on the crystal's structure and ground state.", "The lowest calculated mixture of competing phases rests on the fitted energy of W, with which that metal's compounds are usually off by 0.1 eV for each of its atoms, and seldom by over 0.3. Alloys and other metal-rich compounds of W are left out in r²SCAN+U, and one of them might lower the mixture."]}}